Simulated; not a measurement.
{"material": "amorphous SiO₂/largely crystalline HfO₂ with an oxide layer of 75% Li and 25% Sr", "family": "dipole layers between amorphous silica and largely crystalline hafnia", "design": {"dopant": "Sr", "codopant": "Li", "share": 75}, "added_cations_1e14_per_cm2": {"Li": 5.44, "Sr": 1.81}, "method": "Learned potentials made this structure. NEP89 quenched the two films, and PET-MAD relaxed them, and then, with every mass set to 25 u, melted the middle of the stack at 5000 K, held it at 3200 K for 4.5 ps, cooled it to 1400 K in 9 ps and then to 100 K, and relaxed it. r²SCAN at 500 eV (PAW, Γ point, dipole correction) then relaxed it for up to 12 steps, towards 0.12 eV/Å. Atoms tagged 0 stayed where the potentials put them, and those tagged 2 moved as one body. The undoped stacks' and crystalline oxides' values were calculated beforehand in the DFT code, with the same PAW files. A threshold shift is the vacuum step of a blank, which is the same stack with a layer of HfO₂, less this stack's.", "check_against_measurements": "This method missed its check: for six elements, differences between mean shifts were 0.32 V off, where 0.25 was allowed and predicting no change gives 0.44. That supports a large change's direction, and not its size. The other quantities are unchecked. No measured shift was compared for Li. Measured with Sr alone, in other stacks: the most negative of five caps of unknown dose (Kirsch et al., Applied Physics Letters, 2008), whose shifts were 0.25 to 0.6 V in size (Sivasubramani et al., VLSI Symposium 2007).", "limits": "There is no silicon channel, gate metal or fixed charge, and the layer was put at the interface by hand. The potentials have no explicit long-range electrostatics. PET-MAD's energies favour large dipoles more than r²SCAN's do, so it probably exaggerates differences between layers. The slab's free faces can set its gap. The melt's height is fixed by an assumed volume for each oxide, which the added thickness mostly repeats.", "note": "This is one small glass. Its step scatters from glass to glass by 0.6 to 1.2 V, depending on the layer, so only the mean of many is a prediction. A state's shares are as the DFT code divides it among the atoms, and another division would give other shares.", "zero_of_the_shifts": "The blank only adds HfO₂ to HfO₂, which should shift nothing, yet its vacuum step lies 0.26 ± 0.05 V from that of the stack with no layer, for an unknown cause. So the zero of these shifts is unsure by about that much, and those from the blank were mostly more negative than the measured ones.", "threshold_shift_of_all_cells_V": {"mean": -1.035, "standard_error": 0.076, "cells": 128, "mean_from_the_stack_with_no_layer": -0.77}, "r2SCAN": {"vacuum_step_hafnia_less_silica_eV": -1.576, "slab_gap_eV": 3.273, "highest_filled_state_shares": {"O": 0.93, "Si": 0.05, "Hf": 0.0, "Li": 0.02, "Sr": 0.0}, "lowest_empty_state_shares": {"O": 0.39, "Si": 0.0, "Hf": 0.61, "Li": 0.0, "Sr": 0.0}, "threshold_shift_V": -0.246, "largest_force_left_eV_per_angstrom": 0.059, "dopants": {"Li": {"effective_coordination_number": 3.23, "oxygen_bond_angstrom": 1.944, "share_of_its_oxygens_on_Si": 0.65, "share_of_its_oxygens_on_Hf": 0.5}, "Sr": {"effective_coordination_number": 5.06, "oxygen_bond_angstrom": 2.524, "share_of_its_oxygens_on_Si": 0.57, "share_of_its_oxygens_on_Hf": 0.43}}, "Si_O_Si_bridges": 44, "oxygens_on_one_Si": 8, "O_O_bonds": 0}, "structure_from_the_learned_potentials": {"cell_angstrom": [10.5, 10.5, 28.0], "elements": "O O Si O O O O O O Si Si Si Si O O Si O Si O O O Si Si O O Si O O Si O O O O Si O Si Si O O Si O O O O O O O O Si O O O Si O O O O Si Si Si Si O Si Si O O O O O Si O O Hf O O Hf O Hf Hf O O O Hf Hf O O Hf O Hf O Hf O O O Hf O Hf O O O O O Hf O O O O O O O O O O O O O O O O Hf O O Hf Hf O O O Hf O O Hf Hf O O O Hf O O Hf Hf O Hf Hf Hf Li Li O O Sr Li Li O Li O O Li Sr", "tags": "1100100101001000111011101110101010011110011010010110010101100001001110102121212121212111222222121111122122221112111121111112112222112222122121221111111111111", "positions_angstrom": [[8.146, 2.451, 13.316], [4.649, 8.351, 9.986], [0.344, 5.976, 6.264], [9.718, 9.804, 5.453], [2.754, 2.342, 12.826], [4.152, 6.838, 7.951], [7.251, 0.693, 5.337], [9.188, 4.186, 11.652], [0.529, 8.757, 7.571], [7.809, 0.271, 11.136], [0.458, 9.596, 8.944], [3.5, 6.407, 6.524], [5.894, 6.156, 13.538], [6.832, 5.11, 6.814], [0.654, 3.058, 7.996], [5.507, 4.121, 6.683], [7.096, 10.277, 9.779], [9.612, 8.452, 11.426], [7.373, 5.237, 9.148], [6.113, 8.684, 7.957], [2.968, 1.713, 7.855], [5.928, 4.525, 9.56], [8.807, 5.508, 12.564], [4.323, 5.068, 6.067], [0.611, 8.68, 12.108], [2.061, 8.916, 11.341], [4.517, 5.376, 13.769], [5.189, 3.599, 8.191], [1.629, 1.902, 8.618], [5.562, 2.706, 5.811], [7.184, 5.398, 12.848], [8.28, 10.356, 7.54], [8.785, 1.543, 10.927], [6.818, 10.139, 8.224], [4.544, 0.043, 5.421], [2.766, 1.556, 11.458], [5.628, 2.162, 11.648], [6.515, 0.828, 11.928], [9.754, 8.962, 9.869], [5.759, 1.071, 5.974], [3.595, 9.379, 7.571], [5.463, 7.314, 12.372], [6.186, 3.335, 10.653], [9.48, 6.137, 7.194], [0.168, 2.167, 12.665], [8.721, 3.647, 7.544], [3.735, 7.748, 5.562], [1.794, 9.079, 9.769], [0.486, 8.895, 5.937], [1.832, 2.064, 10.257], [9.14, 6.928, 11.723], [1.92, 6.02, 6.742], [4.563, 8.34, 8.375], [5.543, 2.655, 13.212], [1.916, 9.595, 5.492], [4.953, 5.68, 10.302], [0.292, 7.362, 5.368], [4.557, 7.126, 11.046], [9.264, 2.596, 12.113], [8.717, 0.44, 6.069], [3.476, 9.358, 5.943], [0.119, 4.393, 5.785], [10.071, 3.192, 6.78], [6.83, 2.262, 14.206], [9.642, 1.796, 6.067], [0.574, 0.648, 8.567], [3.007, 7.561, 11.645], [2.578, 10.388, 11.878], [4.31, 1.65, 10.849], [8.234, 5.179, 7.681], [8.509, 9.543, 11.983], [5.866, 0.78, 7.57], [6.592, 5.982, 21.136], [8.299, 5.715, 16.941], [4.844, 7.095, 20.845], [6.528, 7.263, 16.874], [6.591, 4.609, 22.608], [4.813, 4.85, 18.538], [1.345, 3.318, 22.236], [8.435, 8.266, 16.782], [3.094, 4.609, 22.607], [6.255, 3.448, 18.188], [8.344, 8.568, 22.232], [2.902, 1.811, 17.254], [1.346, 9.823, 20.65], [10.126, 0.353, 18.971], [8.103, 4.514, 18.525], [0.997, 2.827, 17.86], [3.092, 5.982, 21.134], [3.093, 9.859, 22.608], [10.094, 0.735, 21.132], [10.093, 4.611, 22.609], [3.094, 2.168, 22.663], [6.594, 7.418, 22.661], [1.36, 9.554, 18.508], [1.345, 4.573, 20.652], [10.001, 7.009, 17.344], [10.078, 5.494, 18.89], [6.595, 5.861, 18.993], [1.333, 5.738, 16.838], [5.398, 8.891, 16.576], [8.342, 4.573, 20.654], [8.344, 3.318, 22.236], [1.412, 0.359, 16.942], [10.094, 2.17, 22.66], [3.093, 7.418, 22.659], [4.844, 1.846, 20.846], [10.094, 7.421, 22.66], [6.871, 3.233, 15.508], [1.029, 8.246, 16.905], [9.999, 8.281, 18.879], [8.342, 9.823, 20.648], [6.629, 0.827, 14.979], [8.334, 0.364, 16.96], [4.828, 0.952, 17.09], [3.057, 0.461, 19.016], [8.343, 7.097, 20.845], [2.848, 2.413, 15.448], [6.592, 8.481, 18.696], [6.783, 1.789, 17.066], [3.217, 8.578, 18.212], [8.624, 2.792, 17.742], [10.107, 1.539, 17.142], [6.593, 0.732, 21.136], [3.042, 5.872, 19.06], [3.359, 3.508, 18.229], [10.093, 9.861, 22.602], [1.345, 8.568, 22.232], [4.843, 9.82, 20.651], [1.345, 1.85, 20.845], [8.32, 9.54, 18.553], [1.519, 4.605, 18.516], [4.844, 4.571, 20.65], [6.594, 2.168, 22.662], [6.594, 9.859, 22.607], [4.844, 8.566, 22.235], [3.037, 8.04, 14.969], [8.343, 1.849, 20.845], [3.093, 0.732, 21.136], [2.896, 7.277, 16.659], [1.343, 7.098, 20.844], [4.934, 9.783, 18.42], [10.093, 5.983, 21.136], [4.844, 3.317, 22.234], [3.97, 3.378, 13.987], [4.501, 1.817, 8.677], [9.566, 5.406, 13.974], [10.306, 1.915, 15.313], [0.929, 3.79, 14.282], [7.896, 9.883, 15.413], [5.095, 10.243, 15.37], [6.534, 6.832, 14.889], [8.026, 4.94, 15.137], [6.656, 0.56, 18.936], [4.731, 6.158, 17.004], [3.475, 7.025, 13.556], [1.436, 0.576, 14.159]]}, "structure_after_r2SCAN": {"cell_angstrom": [10.5, 10.5, 28.0], "elements": "O O Si O O O O O O Si Si Si Si O O Si O Si O O O Si Si O O Si O O Si O O O O Si O Si Si O O Si O O O O O O O O Si O O O Si O O O O Si Si Si Si O Si Si O O O O O Si O O Hf O O Hf O Hf Hf O O O Hf Hf O O Hf O Hf O Hf O O O Hf O Hf O O O O O Hf O O O O O O O O O O O O O O O O Hf O O Hf Hf O O O Hf O O Hf Hf O O O Hf O O Hf Hf O Hf Hf Hf Li Li O O Sr Li Li O Li O O Li Sr", "tags": "1100100101001000111011101110101010011110011010010110010101100001001110102121212121212111222222121111122122221112111121111112112222112222122121221111111111111", "positions_angstrom": [[8.101, 2.702, 13.224], [4.605, 8.411, 9.974], [0.344, 5.976, 6.264], [9.718, 9.804, 5.453], [2.746, 2.414, 12.78], [4.152, 6.838, 7.951], [7.251, 0.693, 5.337], [9.166, 4.397, 11.603], [0.529, 8.757, 7.571], [7.775, 0.424, 11.111], [0.458, 9.596, 8.944], [3.5, 6.407, 6.524], [5.869, 6.401, 13.521], [6.832, 5.11, 6.814], [0.654, 3.058, 7.996], [5.507, 4.121, 6.683], [7.072, 10.343, 9.781], [9.565, 8.594, 11.404], [7.368, 5.284, 9.134], [6.113, 8.684, 7.957], [2.968, 1.7, 7.828], [5.91, 4.591, 9.537], [8.745, 5.709, 12.516], [4.323, 5.068, 6.067], [0.565, 8.739, 12.094], [2.028, 8.972, 11.359], [4.485, 5.632, 13.754], [5.189, 3.599, 8.191], [1.63, 1.895, 8.594], [5.562, 2.706, 5.811], [7.142, 5.572, 12.883], [8.28, 10.356, 7.54], [8.696, 1.731, 10.854], [6.818, 10.139, 8.224], [4.544, 0.043, 5.421], [2.758, 1.597, 11.428], [5.595, 2.274, 11.617], [6.489, 0.958, 11.932], [9.716, 9.036, 9.84], [5.759, 1.071, 5.974], [3.595, 9.379, 7.571], [5.486, 7.492, 12.304], [6.185, 3.408, 10.615], [9.48, 6.137, 7.194], [0.117, 2.338, 12.546], [8.721, 3.647, 7.544], [3.735, 7.748, 5.562], [1.777, 9.085, 9.781], [0.486, 8.895, 5.937], [1.832, 2.099, 10.223], [9.006, 7.103, 11.647], [1.92, 6.02, 6.742], [4.563, 8.34, 8.375], [5.491, 2.909, 13.121], [1.916, 9.595, 5.492], [4.941, 5.746, 10.304], [0.292, 7.362, 5.368], [4.532, 7.198, 11.04], [9.21, 2.791, 12.02], [8.717, 0.44, 6.069], [3.476, 9.358, 5.943], [0.119, 4.393, 5.785], [10.071, 3.192, 6.78], [6.794, 2.682, 14.131], [9.642, 1.796, 6.067], [0.574, 0.648, 8.567], [2.984, 7.622, 11.661], [2.536, 10.454, 11.872], [4.299, 1.71, 10.821], [8.234, 5.179, 7.681], [8.536, 9.747, 11.969], [5.866, 0.78, 7.57], [6.497, 6.583, 21.027], [8.242, 6.276, 16.843], [4.748, 7.696, 20.736], [6.445, 7.807, 16.772], [6.496, 5.21, 22.499], [4.721, 5.436, 18.43], [1.25, 3.919, 22.127], [8.343, 8.833, 16.68], [2.999, 5.21, 22.498], [6.164, 4.056, 18.035], [8.249, 9.169, 22.123], [2.808, 2.395, 17.16], [1.251, 10.424, 20.54], [10.046, 0.942, 18.872], [8.013, 5.096, 18.419], [0.914, 3.393, 17.79], [2.997, 6.583, 21.024], [2.998, 10.46, 22.499], [9.998, 1.336, 21.023], [9.998, 5.212, 22.5], [2.999, 2.769, 22.554], [6.499, 8.019, 22.552], [1.279, 10.149, 18.409], [1.25, 5.174, 20.543], [9.915, 7.587, 17.258], [9.986, 6.092, 18.806], [6.506, 6.454, 18.875], [1.218, 6.314, 16.761], [5.397, 9.477, 16.441], [8.247, 5.174, 20.544], [8.249, 3.919, 22.126], [1.326, 0.93, 16.842], [9.998, 2.771, 22.551], [2.998, 8.018, 22.549], [4.748, 2.448, 20.736], [9.998, 8.022, 22.551], [6.839, 3.736, 15.363], [0.938, 8.838, 16.814], [9.908, 8.864, 18.788], [8.247, 10.424, 20.539], [6.562, 1.312, 14.98], [8.274, 0.932, 16.881], [4.733, 1.527, 17.002], [2.955, 1.055, 18.915], [8.248, 7.698, 20.735], [2.762, 2.941, 15.345], [6.498, 9.065, 18.609], [6.705, 2.351, 16.984], [3.148, 9.185, 18.076], [8.536, 3.376, 17.642], [10.022, 2.127, 17.044], [6.498, 1.333, 21.026], [2.939, 6.469, 18.948], [3.263, 4.122, 18.082], [9.998, 10.462, 22.492], [1.25, 9.169, 22.123], [4.748, 10.421, 20.542], [1.25, 2.45, 20.736], [8.235, 10.117, 18.458], [1.421, 5.178, 18.419], [4.749, 5.172, 20.541], [6.499, 2.769, 22.552], [6.499, 10.46, 22.498], [4.749, 9.167, 22.125], [2.923, 8.432, 14.856], [8.248, 2.45, 20.735], [2.998, 1.333, 21.027], [2.767, 7.802, 16.596], [1.248, 7.699, 20.734], [4.859, 10.353, 18.3], [9.997, 6.584, 21.027], [4.749, 3.918, 22.125], [3.919, 3.657, 13.888], [4.49, 1.828, 8.684], [9.548, 5.699, 13.898], [10.257, 2.441, 15.213], [0.922, 4.127, 13.999], [7.748, 10.365, 15.418], [4.996, 10.858, 15.301], [6.477, 7.176, 14.829], [7.996, 5.416, 15.084], [6.572, 1.154, 18.834], [4.63, 6.766, 16.928], [3.435, 7.264, 13.579], [1.326, 0.884, 14.166]]}, "run_times": ["melt and quench of 2 cells with the learned potential PET-MAD, 64 runs (157 atoms): 3,216 to 5,076 s each on 4 vCPUs (AMD EPYC).", "r²SCAN relaxation, 128 runs (157 atoms): 80 to 782 s each on 16 vCPUs (AMD EPYC, Intel Xeon).", "HSE06 single point, 4 runs (157 atoms): 375 to 654 s each on 16 vCPUs (AMD EPYC)."]}